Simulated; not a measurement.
{"formula": "YSc2ZrSb2", "space_group": "I4mm", "property": "Mössbauer parameters", "of": {"nucleus": "121Sb"}, "method": {"name": "r²SCAN", "program": "dft", "known_error": "In our tests its isomer shifts missed 16 measured ones by 0.5 mm/s on average, and its quadrupole couplings missed 83 measured ones of various elements, three of them Sb's, by 10% in the median."}, "notes": ["The parameters are for atoms at rest. Velocities are for the γ ray of 37.13 keV. The coupling is eQVzz, for the ground level's tabulated quadrupole moment Q of −543 mb (Stone, IAEA, INDC(NDS)-0833, 2021). A site's number counts its element's sites in the structure's order.", "The hyperfine field rests on the calculated magnetic order, leaves out its orbital and dipolar parts, and isn't given as a value. At Sb in Pd₂MnSb it was 15% too large (Phys. Rev. C 13, OSTI 7362589).", "The isomer shift is against InSb, from the density at the nucleus by a straight line that is fitted to the measured shifts of 16 sites. In our tests that line put InSb itself at +0.47 mm/s, and not at zero. How well it ranks similar crystals hasn't been tested.", "Spin–orbit coupling is left out, which can move the gradients at and beside Sb. In our tests it moved some heavy elements' by next to nothing, and Bi's in Bi₂Se₃ by over half.", "The gradients are those of the magnetic state, whose order, uneven filling of the orbitals or slight distortion can give a site a gradient or an asymmetry that the structure's symmetry forbids."], "caution": "The crystal's structure or ground state is in some doubt; see the notes after the results.", "structure": {"cell": {"a": 4.228, "c": 16.202}, "sites": [["Y", "2a", 0, 0, 0], ["Sc", "4b", 0, 0.5, 0.184], ["Zr", "2a", 0, 0, 0.3579], ["Sb", "2a", 0, 0, 0.5487], ["Sb", "2a", 0, 0, 0.8138]], "relaxed_in": "r²SCAN", "starting_structure": "a calculated one from the Open Quantum Materials Database"}, "values": {"sites": {"Sb1": {"isomer_shift_mm_per_s": 2.06, "quadrupole_coupling_mm_per_s": -2.79, "Vzz_1e21_V_per_m2": 6.36, "asymmetry": 0, "Vzz_axis": "along c (towards a neighbouring Zr)", "contact_hyperfine_field_T": null}, "Sb2": {"isomer_shift_mm_per_s": 2.21, "quadrupole_coupling_mm_per_s": 1.77, "Vzz_1e21_V_per_m2": -4.04, "asymmetry": 0, "Vzz_axis": "along c (towards a neighbouring Y)", "contact_hyperfine_field_T": null}}, "mean_isomer_shift_mm_per_s": 2.14}, "ground_state": {"method": "r²SCAN", "program": "dft", "energy_above_hull_meV_per_atom": 80, "magnetic_order": "ferromagnetic", "kind_of_order_is_decided_in_this_method": false}, "notes_on_the_results": {"notes": ["At Sb1 the calculation gives a contact hyperfine field of −1.0 T, counted as positive along the crystal's net spin moment.", "At Sb2 the calculation gives a contact hyperfine field of −7.2 T, counted as positive along the crystal's net spin moment.", "By Löwdin's projections, Sb1's valence shell holds 1.49 s and 3.97 p electrons, of which the p orbital along the axis of Vzz holds 1.31 electrons, and the two across it 1.33 each on average; Sb2's valence shell holds 1.50 s and 3.91 p electrons, of which the p orbital along the axis of Vzz holds 1.33 electrons, and the two across it 1.29 each on average. These counts move charge from anions to cations, so they compare only between sites with like neighbours, and to about 0.03 electron. In our tests an imbalance of under 0.2 electron followed the gradient poorly. In a few test crystals an s electron was worth about −19 mm/s of shift, and a p electron +1.", "The remaining notes are on the crystal's structure and ground state.", "The magnetic order is undecided, since the lowest states are too close to rank with confidence. DFT often gives a metal weak moments that the real one lacks, so this one's may not be real."]}, "run_times": {"this_property": ["r²SCAN single point with electric field gradients, 2 runs (6 atoms, spin-polarised): 47 s (1,600 k-points) and 53 s (3,087 k-points) on 16 vCPUs (Intel Xeon).", "r²SCAN single point (6 atoms, 576 k-points, spin-polarised): 2.1 min on 4 vCPUs (Intel Xeon).", "Together these used 35 vCPU-minutes."]}}